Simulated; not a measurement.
{"formula": "SeOCl2", "space_group": "P2_1/c", "property": "spin–orbit splittings at the band edges", "method": {"name": "r²SCAN with spin–orbit coupling", "program": "dft", "known_error": "In our tests on 11 semiconductors with no atom heavier than tellurium, r²SCAN's split-off energies were typically 5% under the measured ones (in Carrier and Wei, arXiv:cond-mat/0403409), while its gaps are usually too narrow, and its spin splittings have had only one test against measurement (Sakano et al., arXiv:1205.3005)."}, "notes": ["The bands, and so the gap, were made self-consistent with spin–orbit coupling, with no atom moved.", "The crystal has an inversion, which with time reversal keeps every level twofold, so no band's spins are split.", "Coordinates of k are in the reciprocal axes of the conventional cell.", "The remaining notes are on the crystal's structure and ground state.", "In a crystal of molecules, the gap in r²SCAN+rVV10 was typically 35 to 45% narrower than by G₀W₀ in our tests."], "values": {"r²SCAN_gap_without_the_coupling_eV": 3.49, "r²SCAN_gap_with_the_coupling_eV": 3.47, "valence_top_at": "near k = (0.29, 0.17, −0.21)", "conduction_bottom_at": "zone-boundary point k = (0.5, 0, 0)", "valence_spin_splitting_meV": 0, "valence_spin_splitting_coefficient_α_eV_Å": 0, "conduction_spin_splitting_meV": 0, "conduction_spin_splitting_coefficient_α_eV_Å": 0}, "structure": {"cell": {"a": 8.843, "b": 5.78, "c": 7.398, "beta": 100.64}, "sites": [["Se", "4e", 0.1555, 0.0646, 0.2405], ["Cl", "4e", 0.2573, 0.7281, 0.9187], ["Cl", "4e", 0.3781, 0.2281, 0.2253], ["O", "4e", 0.0796, 0.2705, 0.8761]], "relaxed_in": "r²SCAN+rVV10", "starting_structure": "a calculated one from the Open Quantum Materials Database"}, "ground_state": {"method": "r²SCAN+rVV10", "program": "dft", "energy_above_hull_meV_per_atom": 0, "magnetic_order": "none"}, "notes_on_the_results": {"notes": ["Without the coupling, neither edge is a threefold level that lies clear of the other bands, so no split-off energy is given."]}, "run_times": {"this_property": ["r²SCAN single point (16 atoms, 24 k-points): 12 s on 4 vCPUs (Intel Xeon).", "r²SCAN single point (16 atoms, 120 k-points): 11 s on 16 vCPUs (Intel Xeon).", "r²SCAN single point with band energies, 2 runs (16 atoms, 24 k-points): 8 s (bands at 31 k-points) and 17 s (bands at 85 k-points) on 16 vCPUs (Intel Xeon).", "r²SCAN single point with band energies (16 atoms, 24 k-points, bands at 20 k-points): 20 s on 4 vCPUs (Intel Xeon).", "r²SCAN+SOC single point with band energies (16 atoms, 24 k-points, with a search for the band edges over many further k-points): 21 s on 16 vCPUs (Intel Xeon).", "Together these used 17 vCPU-minutes."]}}